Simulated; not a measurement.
{"formula": "MnVO3", "space_group": "P-1", "property": "relaxed structure and formation energy", "method": {"name": "r²SCAN+U (U = 1.7 eV on Mn and 1 eV on V)", "program": "dft", "known_error": "On oxides and halides with a U in our tests, it missed measured formation enthalpies by 0.03 eV per atom and volumes by 1% on average. Its competing phases and elements may have used one too. Put on one zero, their energies agreed within 0.13 meV per atom in nine of ten, but about one magnetic run in fifty ended in another state."}, "notes": ["A learned potential took the relaxation's first steps, and DFT finished it. No distortion of lower symmetry was looked for, except any that an order of spins or orbitals brings, so the crystal may be unstable against one.", "The hull is built from a list of measured and predicted phases of these elements, in the same method. Most of those were relaxed by a learned potential and then loosely by DFT, which in a few left the potential's cell as it was.", "The energies of the metals with a U, and of O₂, F₂ and Cl₂, each have a shift that is fitted to measured formation enthalpies.", "A label such as O1 counts that element's sites, in the structure's order.", "The formation energy is relative to Mn's fitted energy, V's fitted energy and O₂'s fitted energy.", "Its gap is called direct or indirect in the zone of the magnetic cell, which is twice as large as the crystal's primitive cell and folds its bands.", "In our tests on oxides, the gap in r²SCAN with a U missed measured ones by 0.5 eV on average, and was about as often too wide as too narrow.", "r²SCAN+U can choose the wrong magnetic order, or give one to a crystal that really has none.", "With a U, an order of the d orbitals can distort a crystal far more than it really does."], "caution": "Some of these results are doubtful; see the notes after them.", "values": {"formation_energy_eV_per_atom": -2.329, "energy_above_hull_meV_per_atom": 13, "band_gap_eV": 1.38, "gap_is_direct": false, "least_direct_gap_eV": 1.41, "density_g_per_cm3": 4.82, "volume_Å3_per_atom": 10.6, "magnetic_order": "antiferromagnetic", "kind_of_order_is_decided_in_this_method": true, "net_moment_μB_per_formula_unit": 0.0, "dimensions_of_bonding": 3, "is_polar": false, "nearest_neighbours_Å": {"V–O": 1.79, "Mn–O": 2.06}, "neighbours": {"Mn": "6 O at 2.06 to 2.31 Å [MnO₆ octahedron, uneven bonds, angles 72 to 105°]", "V": "6 O at 1.79 to 2.16 Å [VO₆ octahedron, uneven bonds, angles 80 to 103°]", "O1": "2 V at 1.79 and 2.16 Å and 2 Mn at 2.10 and 2.30 Å", "O2": "2 V at 1.89 and 2.01 Å and 2 Mn at 2.06 and 2.31 Å", "O3": "2 V at 1.96 and 1.97 Å and 2 Mn at 2.10 and 2.19 Å"}, "shortest_distances_of_other_pairs_Å": {"V–V": 2.9, "Mn–V": 2.96, "Mn–Mn": 3.0}, "lowest_mixture_of_other_formulas": [{"formula": "Mn3V2O8", "space_group": "Cmce", "share_of_atoms": 0.65, "formation_energy_eV_per_atom": -2.3, "structure_is_from": "the Materials Project"}, {"formula": "MnV2O4", "space_group": "I4_1/a", "share_of_atoms": 0.35, "formation_energy_eV_per_atom": -2.418, "structure_is_from": "the Materials Project"}], "energy_above_that_mixture_meV_per_atom": 13}, "structure": {"cell": {"a": 5.012, "b": 5.099, "c": 5.515, "alpha": 62.56, "beta": 64.61, "gamma": 61.57}, "sites": [["Mn", "2i", 0.1449, 0.1371, 0.08], ["V", "2i", 0.354, 0.3365, 0.4521], ["O", "2i", 0.0751, 0.4464, 0.2714], ["O", "2i", 0.2805, 0.9343, 0.7293], ["O", "2i", 0.4713, 0.7141, 0.2645]], "relaxed_in": "r²SCAN+U (U = 1.7 eV on Mn and 1 eV on V)", "before_relaxation": {"source": "a calculated one from the Open Quantum Materials Database", "space_group": "R-3", "cell": {"a": 5.115, "c": 14.041}, "sites": [["Mn", "6c", 0, 0, 0.1406], ["V", "6c", 0, 0, 0.348], ["O", "18f", 0.0163, 0.3754, 0.9223]]}}, "notes_on_the_results": {"notes": ["The crystal's relaxation began in space group R-3 with 10 atoms in the primitive cell, and didn't keep that symmetry.", "Through its 6 O, Mn shares a face with 1 V, edges with 3 Mn, and corners with 9 V. Through its 6 O, V shares a face with 1 Mn, edges with 3 V, and corners with 9 Mn.", "Another structure of this formula, one built by analogy in space group P1, lies 38 meV per atom above the crystal.", "Another structure of this formula, one from the Materials Project in space group Pnma, lies 44 meV per atom above the crystal.", "The pattern of the opposed spins is in doubt, since the order that was lowest in rougher runs seems to lack a change of structure by which the ground state gained.", "Against the structure on which the magnetic orders were first compared, the lowest one's relaxation strains the crystal by up to 2.9% and shifts atoms by up to 0.08 Å.", "Occupations of the d shells' natural orbitals, out of 1 for each spin, with U = 1.7 eV on Mn and 1 eV on V: Mn, majority 0.99 × 3, 0.97, 0.96 and minority 0.11, 0.09, 0.04, 0.03 × 2; V, majority 0.98, 0.36, 0.29, 0.26, 0.25 and minority 0.31, 0.27, 0.19, 0.17, 0.12.", "The electrons with a U may settle in several states, and this is the lowest that a search found in this cell. The orbitals with a U have less symmetry than the starting structure, and the atoms were free to follow."]}, "run_times": {"relaxation_and_ground_state": ["The learned potential PET-OMat, first guess at the structure, which DFT may not use (10 atoms): 8 s on 4 vCPUs (AMD EPYC).", "r²SCAN+U single point, 10 runs (spin-polarised): from 10 s (10 atoms, 98 k-points) to 27 s (10 atoms, 200 k-points, light settings) on 4 vCPUs (AMD EPYC), summing to 3.1 min.", "r²SCAN+U single point, 55 runs (spin-polarised): from 6 s (20 atoms, 100 k-points, light settings) to 61 s (20 atoms, 196 k-points) on 16 vCPUs, summing to 17 min.", "r²SCAN+U search for the lowest filling of the orbitals, 3 runs (spin-polarised, light settings): from 16 s (20 atoms, 18 k-points) to 2.8 min (10 atoms, 3×3×3 k-mesh) on 4 vCPUs (AMD EPYC), summing to 5.5 min.", "r²SCAN+U relaxation, 11 runs (spin-polarised): from 14 s (10 atoms, 196 k-points, 6 steps) to 85 s (20 atoms, 108 k-points, 11 steps) on 16 vCPUs, summing to 6.2 min.", "r²SCAN+U single point with band energies, 3 runs (20 atoms, 196 k-points, spin-polarised): from 26 s (bands at 15 k-points) to 31 s (bands at 134 k-points) on 16 vCPUs (AMD EPYC), summing to 85 s.", "Together these used 7.1 vCPU-hours."]}}